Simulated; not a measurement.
{"formula": "Ir3GaAl2", "space_group": "P4/mmm", "property": "optical response and colour of a metal", "method": {"name": "r²SCAN", "program": "dft", "known_error": "In our tests on 21 metals, its reflectance near 633 nm missed the measured one by 4 percentage points in the median, but by 19 to 28 in copper, TiN and AuAl₂, and in an earlier test by 38 in VN."}, "notes": ["The spectrum is that of independent particles, without local fields or spin–orbit coupling. The free electrons' damping isn't calculated, but taken as 0.1 eV. The transitions between bands are smeared by 0.1 eV, and their lifetimes, which would smooth peaks and dips, are left out.", "A reflectance is a flat surface's at normal incidence, and the colour is that of its mirror reflection in daylight. They and ε are means over polarisations. The film is free-standing and has that mean ε, and the sunlight is AM1.5G. The sphere is far smaller than the wavelength, and a value for a range is a mean over photon energy.", "The lowest plasmon is taken as the first energy at which ε₁ rises through zero with an ε₂ under 2, or under 5 if that zero is sharp. The strongest peak of energy loss can lie far higher. Over 8 eV ε₁ often grazes zero, so the plasmon can be many eV wide, and another zero could have counted. Its energy hasn't been tested against measurement."], "structure": {"cell": {"a": 3.004, "c": 9.006}, "sites": [["Ir", "1a", 0, 0, 0], ["Ir", "2g", 0, 0, 0.3314], ["Ga", "1d", 0.5, 0.5, 0.5], ["Al", "2h", 0.5, 0.5, 0.1656]], "relaxed_in": "r²SCAN", "starting_structure": "a calculated one from the Alexandria database"}, "values": {"unscreened_plasma_energy_of_free_electrons_eV": 4.36, "least_unscreened_plasma_energy_over_polarisations_eV": 4.23, "polarisation_of_plasmon_and_onset": "none, as they are those of the mean ε", "lowest_plasmon_eV": 19.76, "interband_onset_eV": null, "reflectance_percent": {"450 nm": 40, "550 nm": 43, "633 nm": 47, "650 nm": 47}, "permittivity_at_633_nm": {"ε1": 2.5, "ε2": 15}, "interband_ε2": {"0.5 eV": 20, "0.75 eV": 29, "1 eV": 28, "1.25 eV": 23, "1.5 eV": 20, "2 eV": 15, "3 eV": 12, "5 eV": 7.9}, "colour_CIELAB": {"L*": 72, "a*": 2, "b*": 3, "C*": 4}, "sunlight_absorbed_by_an_opaque_piece_percent": 49, "daylight_through_a_10_nm_film_percent": 32, "width_of_hyperbolic_range_eV": 0.0, "absorption_of_a_small_sphere_in_water_um2_per_um3": {"400 to 700 nm": 15, "700 to 1350 nm": 6.3}, "mean_interband_ε2_from_800_to_2500_nm": 25}, "ground_state": {"method": "r²SCAN", "program": "dft", "energy_above_hull_meV_per_atom": 8, "magnetic_order": "none"}, "notes_on_the_results": {"notes": ["The DFT code found the electrons' ground state again for the spectrum, with its own PAW datasets, at the structure that an earlier build had relaxed. The spectrum's ε₁ includes, at each photon energy, the part from the empty bands above those that are summed, and from the atoms' cores where their datasets allow that.", "The free electrons' plasma energy is 4.36 eV (4.4 across c and 4.2 along c). The mean ε₁ first rises through zero at 0.96 eV, but with an ε₂ of 31 that is too damped to count as a plasmon. The lowest zero that is sharp, or has little loss, is the plasmon at 19.76 eV.", "Up to 8 eV, the mean ε₂ of the transitions between bands has local peaks of 29 at 0.8 eV, 14 at 4.0 eV and 12 at 7.4 eV. It is already over 1 at 0.3 eV, the lowest energy that is looked at, so no onset is given. A clear window, in which it stays under 1 just above the plasmon, is looked for only where the plasmon lies under 5 eV.", "The absorption of a small sphere of it in water has no strong, clear peak between 0.5 and 5 eV, but rises to 55 μm² per μm³ by 5 eV. The sphere's plasmon needs ε₁ near −3.5 and a small ε₂.", "From 0.86 eV to 1.17 eV, ε₁ is negative for one polarisation and positive for another. But to count as hyperbolic it has to be larger in size than ε₂ in both, and no such range is 0.05 eV wide. Within that stretch it comes nearest at 0.93 eV, where ε is −0.54 + 31i across c and 0.60 + 31i along c."]}, "run_times": {"this_property": ["r²SCAN single point with independent-particle optics (6 atoms, 726 k-points, 43 empty bands, k·p interpolation between 363 of the k-points): 23 s on 16 vCPUs (Intel Xeon)."]}}